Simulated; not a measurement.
{"step": "AlH(N(CH3)3)* → Al(N(CH3)3)* + H*", "face": "W(110)", "about": "Part of a network of reactions for the thermal atomic layer deposition of W on itself. The slab was cut from the crystal at rev-vdW-DF2's lattice (a = 3.172 Å), and is 6.7 Å thick, with its lowest 50% of atoms held. In rev-vdW-DF2's tests of this slab with Cl, CO and an adatom, a finer k-mesh than the energies' moved an energy of adsorption by up to 0.04 eV (2.1%), a wider cell (where the site was the same) by 0.010 eV (0.5%), and more held layers by 0.02 eV (0.8%), where the percentages are of those energies' mean size.", "method": "Plane-wave PAW DFT in our DFT code. rev-vdW-DF2 made the structures and vibrations, from starts that learned potentials proposed, and r²SCAN+rVV10, optB88-vdW and RPBE are single points on those structures. optB88-vdW is close kin to rev-vdW-DF2, so their agreement shows little, and RPBE has no dispersion, so it binds large fragments too weakly. A star marks what is adsorbed. Each fragment is alone in its cell on a clean face, where a film that grows is crowded and rough. Energies are electronic, with no zero-point energy unless they say so. The slab is W64, with its lowest 32 atoms held, in a cell of 1.14 nm² by 25 Å, with a dipole correction. Its k-mesh is 3×3 for structures and 3×3 for energies, which are extrapolated from a Gaussian smearing of 0.2 eV. Each energy had a search for lower electronic states. rev-vdW-DF2's also tested for a magnet, and the other methods have spin only where it found one. Wavenumbers are with the slab held still, so by the reduced mass the stretch of a bond to one of its atoms is too low, by up to about half where that atom is much the lighter. Reactants and products are each at their lowest found, and apart, from runs that aren't among those timed here. Atoms count as bonded within 1.22 times the sum of their covalent radii plus 0.1 Å, and hollows of different stacking aren't told apart.", "search": "The learned potential PET-MAD began 18 scans and 40 guesses with the bonds half made, and refined the lowest, which it also tried at 24 other places. Another learned potential climbed from 32 copies of the lowest tops. DFT tried 3 of the lowest paths, and a lower one may exist. Moves between sites and conformers are taken to be faster than the step. One calculator jumped between all these structures, which is the likely cause of any warning on its trajectory's energy.", "known_errors": ["Against 15 barriers of small molecules on Ru, Rh, Ir and NiAl, derived from measurements (three are those of functionals that match molecular beams, one of them RPBE), the mean absolute error was 0.41 eV (46% of the mean size) in rev-vdW-DF2, 0.50 (55%) in r²SCAN+rVV10, 0.35 (39%) in optB88-vdW and 0.16 (18%) in RPBE. On average rev-vdW-DF2 put the 7 from the gas 0.56 eV (77%) too low, the 5 splittings on the surface 0.29 eV (31%) too low and the 3 recombinations 0.28 eV (22%) too high. In rev-vdW-DF2, 29 differences between them of over 0.2 eV (0.87 on average) were 58% off, and 86% had the right sign. So rev-vdW-DF2 missed our pass mark (0.2 eV and 25%, with differences under 50% off and 85% right in sign). RPBE met it. Trends between faces are barely tested. No measured case had a halogen, a precursor or a large ligand, or was on Mo or a silicide.", "In all 26 whole reactions that were checked against tabulated enthalpies (of metal halides, carbonyls and RuO₄), all four methods put the way from the gaseous precursor to the film too far uphill, by a mean 1.6 to 1.9 eV a molecule (47% to 57% of the mean size). Their spread doesn't show this error, and how it's shared among the steps is unknown.", "A random 162 steps were searched again on PET-MAD alone, about three times as hard and from another seed. In rev-vdW-DF2 its top was over 0.1 eV lower (about 14% of a typical barrier) in 24, and that much higher in 11. Only 10 of the lower ones were converged saddles that lead to the products, and those were at most 0.5 eV lower.", "As a test of the program alone, VASP made r²SCAN+rVV10 single points on the same structures for 1099 steps of smaller fragments without spin. Its barriers differed from our DFT code's by a mean 0.004 eV (0.6% of their mean size), and by at most 0.03."], "outcome": "The top is a saddle that was converged on DFT's forces, with a negative curvature along its mode. DFT relaxations from its two sides gave the structures before and after it. Those could stop at 0.05 eV/Å, so either may be a shelf and no true minimum.", "top_above_the_reactants_eV": {"rev-vdW-DF2": 0.1, "r²SCAN+rVV10": 0.09, "optB88-vdW": 0.12, "RPBE": 0.12, "range": "0.03 eV, 28% of their mean size (0.03 eV without RPBE)"}, "reaction_energy_eV": {"rev-vdW-DF2": -0.19, "r²SCAN+rVV10": -0.26, "optB88-vdW": -0.15, "RPBE": -0.22, "range": "0.11 eV, 54% of their mean size (0.11 eV without RPBE)", "signs": "agree"}, "rates": {"about": "By transition-state theory, at kT/h over the highest in free energy of the top and the two sides, with no tunnelling, diffusion or count of equivalent paths. Where two fragments meet, a constant is per site, and is to be multiplied by both coverages. The adsorbate's atoms vibrate harmonically on a rigid slab, with imaginary modes and those under 50 cm⁻¹ raised to that, which understates the entropy of what is loosely bound.", "°C": [200, 300, 400], "forward": {"rev-vdW-DF2_zero_point_change_to_the_top_eV": -0.06, "rev-vdW-DF2_prefactor_over_the_top_at_300_°C_per_s": "1.1e+13", "log10_rate_constant_per_s": {"rev-vdW-DF2": [12.6, 12.7, 12.8], "r²SCAN+rVV10": [12.7, 12.8, 12.9], "optB88-vdW": [12.4, 12.5, 12.7], "RPBE": [12.4, 12.6, 12.7], "range": [0.3, 0.3, 0.2], "range_without_RPBE": [0.3, 0.3, 0.2]}}, "backward": {"rev-vdW-DF2_zero_point_change_to_the_top_eV": -0.05, "rev-vdW-DF2_prefactor_over_the_top_at_300_°C_per_s": "1.5e+13", "log10_rate_constant_per_s": {"rev-vdW-DF2": [10.6, 11.1, 11.5], "r²SCAN+rVV10": [9.9, 10.5, 11.0], "optB88-vdW": [10.7, 11.2, 11.5], "RPBE": [10.1, 10.7, 11.1], "range": [0.8, 0.7, 0.5], "range_without_RPBE": [0.8, 0.7, 0.5]}}}, "in_rev-vdW-DF2": {"apart": {"AlH(N(CH3)3)*": "Al to 4 W; H to 1 W", "Al(N(CH3)3)*": "Al to 4 W", "H*": "H to 3 W"}, "along_the_path": {"before": {"eV_against_the_top_on_the_structures_mesh": -0.1, "parting_Al1–H15_Å": 1.79, "bonded": "Al to 4 W; H to 1 W"}, "top": {"eV_against_the_top_on_the_structures_mesh": 0.0, "parting_Al1–H15_Å": 2.13, "bonded": "Al to 4 W; H to 1 W"}, "after": {"eV_against_the_top_on_the_structures_mesh": -0.23, "parting_Al1–H15_Å": 3.41, "bonded": "Al to 4 W; H to 3 W"}}, "at_the_top": {"bonds_to_the_slab_Å": {"Al1–W(s)": [2.53, 2.56, 2.85, 3.0], "H15–W(s)": [1.83]}, "own_bonds_Å": {"Al1–N6": 2.02, "C2–N6": 1.49, "N6–C7": 1.49, "N6–C11": 1.49}, "bader_charge_e": 0.7, "bader_charges_e": {"Al1": 1.21, "C2": 0.27, "N6": -1.16, "C7": 0.28, "C11": 0.28}, "work_function_eV": {"clean": 5.02, "with_it": 3.08}, "d_band_centre_of_the_bonded_atoms_when_clean_eV": 0.0, "largest_move_of_a_slab_atom_Å": 0.1, "wavenumbers_cm-1": "538i 25 41 50 111 142 163 220 229 268 280 282 377 399 403 409 532 794 975 978 1035 1081 1082 1219 1224 1227 1391 1394 1423 1429 1430 1432 1452 1452 1460 1586 2927 2929 2933 3010 3015 3016 3039 3042 3043", "structure_Å": "Al1 0.00 0.00 1.92; C2 1.16 -1.35 4.18; H3 0.82 -2.29 3.73; H4 2.12 -1.07 3.74; H5 1.28 -1.49 5.27; N6 0.16 -0.28 3.92; C7 -1.17 -0.68 4.46; H8 -1.10 -0.81 5.55; H9 -1.49 -1.61 3.99; H10 -1.91 0.10 4.23; C11 0.61 1.00 4.53; H12 -0.12 1.79 4.31; H13 1.57 1.28 4.10; H14 0.70 0.87 5.62; H15 -0.31 -2.09 1.60; W(s) 1.94 -1.28 0.02; W(s) 1.03 1.33 0.00; W(s) -0.90 -1.39 0.02; W(s) -1.76 1.26 0.08"}}, "run_times": ["a search for a fragment's poses with the learned potential PET-MAD (79 atoms): 577 s on 16 vCPUs (AMD EPYC).", "a search for a step's saddles with the learned potential PET-MAD (79 atoms): 890 s on 16 vCPUs (AMD EPYC).", "rev-vdW-DF2 search for a saddle and its ends in our DFT code, with the learned potential PET-MAD choosing the steps, 2 runs (79 atoms): 545 to 915 s each on 16 vCPUs (AMD EPYC).", "rev-vdW-DF2 relaxation of a slab in our DFT code (64 atoms): 78 s on 16 vCPUs (Intel Xeon).", "rev-vdW-DF2 single point on a slab in our DFT code, with a search for lower electronic states, 3 runs (64 to 79 atoms): 122 to 331 s each on 16 vCPUs (AMD EPYC, Intel Xeon).", "r²SCAN+rVV10 single point on a slab in our DFT code, with a search for lower electronic states, 2 runs (64 to 79 atoms): 151 to 186 s each on 16 vCPUs (AMD EPYC).", "optB88-vdW single point on a slab in our DFT code, with a search for lower electronic states, 2 runs (64 to 79 atoms): 45 to 73 s each on 16 vCPUs (AMD EPYC).", "RPBE single point on a slab in our DFT code, with a search for lower electronic states, 2 runs (64 to 79 atoms): 29 to 86 s each on 16 vCPUs (AMD EPYC).", "searches for saddles and their ends with a learned potential, and not DFT (79 atoms): 16 s on one shared H100.", "rev-vdW-DF2 force constants of an adsorbate by finite differences in our DFT code, 3 runs (79 atoms): 1,324 to 1,777 s each on 16 vCPUs (AMD EPYC, Intel Xeon)."]}